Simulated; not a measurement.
{"formula": "Na2CuMnBr6", "space_group": "P1", "property": "electric field gradients and quadrupole couplings", "method": {"name": "r²SCAN+U+rVV10 (U = 1.7 eV on Mn)", "program": "dft", "known_error": "In our tests on 74 crystals, none a known magnet or with a U, 83 quadrupole couplings lay typically 10% from the measured ones, but small ones can be far off, and in four salts with nearly degenerate d orbitals Fe's Mössbauer splittings were mostly 1.6 to 3 times too large."}, "notes": ["The gradients are for atoms at rest. Vzz is the tensor's principal value of largest size. A coupling is the size of eQVzz/h, for the isotope's tabulated quadrupole moment Q (Stone, IAEA, INDC(NDS)-0833, 2021). A site's number counts its element's sites in the structure's order.", "The gradients are those of the magnetic state, whose order, uneven filling of the orbitals or slight distortion can give a site a gradient or an asymmetry that the structure's symmetry forbids. Where it makes a site's atoms differ, the largest is given. An NQR line leaves out the hyperfine field of that order, which would split it.", "The remaining notes are on the crystal's structure and ground state.", "r²SCAN binds monovalent Cu in halides too weakly against divalent Cu and the metal, by 0.3 to 0.5 eV for each Cu atom in our tests against measurement. So it makes the real CuCl, CuBr and CuI unstable, and halides with less Cu too stable.", "r²SCAN+U+rVV10 can choose the wrong magnetic order, or give one to a crystal that really has none."], "caution": "Some of these results are doubtful; see the notes after them.", "structure": {"cell": {"a": 6.696, "b": 7.428, "c": 11.911, "alpha": 98.73, "beta": 90.25, "gamma": 109.34}, "sites": [["Na", "1a", 0, 0, 0], ["Na", "1a", 0.0303, 0.5503, 0.1675], ["Na", "1a", 0.3109, 0.5963, 0.7672], ["Na", "1a", 0.5803, 0.1651, 0.5143], ["Cu", "1a", 0.0342, 0.0726, 0.3296], ["Cu", "1a", 0.5524, 0.0995, 0.8208], ["Mn", "1a", 0.047, 0.1194, 0.6625], ["Mn", "1a", 0.5172, 0.0183, 0.1656], ["Br", "1a", 0.2578, 0.7691, 0.9985], ["Br", "1a", 0.2712, 0.257, 0.199], ["Br", "1a", 0.2743, 0.8785, 0.3332], ["Br", "1a", 0.2959, 0.368, 0.5462], ["Br", "1a", 0.2983, 0.2683, 0.8679], ["Br", "1a", 0.3052, 0.9075, 0.6573], ["Br", "1a", 0.727, 0.2325, 0.0145], ["Br", "1a", 0.7451, 0.7917, 0.1632], ["Br", "1a", 0.7507, 0.8699, 0.7864], ["Br", "1a", 0.8153, 0.2854, 0.3248], ["Br", "1a", 0.8287, 0.9065, 0.4768], ["Br", "1a", 0.8376, 0.3614, 0.7212]], "relaxed_in": "r²SCAN+U+rVV10 (U = 1.7 eV on Mn)", "starting_structure": "a calculated one from the Alexandria database"}, "values": {"sites": {"Na1": {"Vzz_1e21_V_per_m2": -0.39, "asymmetry": 0.88, "isotope": "23Na", "quadrupole_coupling_size_MHz": 0.974, "highest_NQR_line_MHz": 0.546}, "Na2": {"Vzz_1e21_V_per_m2": 0.53, "asymmetry": 0.62, "isotope": "23Na", "quadrupole_coupling_size_MHz": 1.34, "highest_NQR_line_MHz": 0.712}, "Na3": {"Vzz_1e21_V_per_m2": 0.52, "asymmetry": 0.38, "isotope": "23Na", "quadrupole_coupling_size_MHz": 1.3, "highest_NQR_line_MHz": 0.665}, "Na4": {"Vzz_1e21_V_per_m2": -0.56, "asymmetry": 0.43, "isotope": "23Na", "quadrupole_coupling_size_MHz": 1.41, "highest_NQR_line_MHz": 0.725}, "Cu1": {"Vzz_1e21_V_per_m2": -13.6, "asymmetry": 0.06, "Vzz_axis": "at 87° to its shortest bond (to Br)", "isotope": "63Cu", "quadrupole_coupling_size_MHz": 72.1, "highest_NQR_line_MHz": 36.1}, "Cu2": {"Vzz_1e21_V_per_m2": -14.0, "asymmetry": 0.14, "Vzz_axis": "towards a neighbouring Br", "isotope": "63Cu", "quadrupole_coupling_size_MHz": 74.2, "highest_NQR_line_MHz": 37.2}, "Mn1": {"Vzz_1e21_V_per_m2": -0.76, "asymmetry": 0.77, "isotope": "55Mn", "quadrupole_coupling_size_MHz": 6.07, "highest_NQR_line_MHz": 1.67}, "Mn2": {"Vzz_1e21_V_per_m2": 0.47, "asymmetry": 0.5, "isotope": "55Mn", "quadrupole_coupling_size_MHz": 3.76, "highest_NQR_line_MHz": 1.08}, "Br1": {"Vzz_1e21_V_per_m2": 11.6, "asymmetry": 0.49, "isotope": "79Br", "quadrupole_coupling_size_MHz": 86.2, "highest_NQR_line_MHz": 44.8}, "Br2": {"Vzz_1e21_V_per_m2": 20.5, "asymmetry": 0.72, "isotope": "79Br", "quadrupole_coupling_size_MHz": 153, "highest_NQR_line_MHz": 82.8}, "Br3": {"Vzz_1e21_V_per_m2": 18.6, "asymmetry": 0.36, "isotope": "79Br", "quadrupole_coupling_size_MHz": 138, "highest_NQR_line_MHz": 70.7}, "Br4": {"Vzz_1e21_V_per_m2": 10.7, "asymmetry": 0.65, "isotope": "79Br", "quadrupole_coupling_size_MHz": 80.0, "highest_NQR_line_MHz": 42.7}, "Br5": {"Vzz_1e21_V_per_m2": 22.5, "asymmetry": 0.27, "isotope": "79Br", "quadrupole_coupling_size_MHz": 168, "highest_NQR_line_MHz": 85.1}, "Br6": {"Vzz_1e21_V_per_m2": 21.7, "asymmetry": 0.37, "isotope": "79Br", "quadrupole_coupling_size_MHz": 162, "highest_NQR_line_MHz": 82.7}, "Br7": {"Vzz_1e21_V_per_m2": 21.3, "asymmetry": 0.79, "isotope": "79Br", "quadrupole_coupling_size_MHz": 159, "highest_NQR_line_MHz": 87.5}, "Br8": {"Vzz_1e21_V_per_m2": 12.7, "asymmetry": 0.47, "isotope": "79Br", "quadrupole_coupling_size_MHz": 95.0, "highest_NQR_line_MHz": 49.2}, "Br9": {"Vzz_1e21_V_per_m2": 21.1, "asymmetry": 0.81, "isotope": "79Br", "quadrupole_coupling_size_MHz": 157, "highest_NQR_line_MHz": 87.0}, "Br10": {"Vzz_1e21_V_per_m2": 18.1, "asymmetry": 0.6, "isotope": "79Br", "quadrupole_coupling_size_MHz": 135, "highest_NQR_line_MHz": 71.5}, "Br11": {"Vzz_1e21_V_per_m2": 22.1, "asymmetry": 0.76, "isotope": "79Br", "quadrupole_coupling_size_MHz": 165, "highest_NQR_line_MHz": 90.0}, "Br12": {"Vzz_1e21_V_per_m2": -9.68, "asymmetry": 0.44, "isotope": "79Br", "quadrupole_coupling_size_MHz": 72.2, "highest_NQR_line_MHz": 37.3}}}, "ground_state": {"method": "r²SCAN+U+rVV10", "program": "dft", "energy_above_hull_meV_per_atom": 50, "magnetic_order": "ferrimagnetic", "kind_of_order_is_decided_in_this_method": false}, "notes_on_the_results": {"notes": ["By Löwdin's projections, Cu1's d orbitals hold 9.50 electrons, and dxy + dx²−y² − (dxz + dyz)/2 − dz² is −0.46, with z along the axis of Vzz; Cu2's d orbitals hold 9.51 electrons, and dxy + dx²−y² − (dxz + dyz)/2 − dz² is −0.44, with z along the axis of Vzz. These counts move charge from anions to cations, so they compare only between sites with like neighbours, and to about 0.03 electron. A positive imbalance makes Vzz more positive, but uneven p orbitals, which aren't counted, often outweigh it.", "Where the asymmetry is near 1, Vzz's sign and axis say little.", "The remaining notes are on the crystal's structure and ground state.", "The crystal's relaxation began in space group R3 with 10 atoms in the primitive cell, and didn't keep that symmetry.", "The magnetic order is undecided, since an order that lay near or below parallel spins in rougher runs has no final run on this structure.", "The crystal has moments on Cu, which has no U, and in our tests on such compounds the gap in r²SCAN+U+rVV10 was typically a third of HSE06's."]}, "run_times": {"this_property": ["r²SCAN+U+rVV10 single point with electric field gradients (40 atoms, 128 k-points, spin-polarised): 6.7 min on 32 vCPUs (AMD EPYC).", "r²SCAN+U+rVV10 single point (40 atoms, 128 k-points, spin-polarised): 6.9 min on 32 vCPUs (AMD EPYC).", "Together these used 7.3 vCPU-hours."]}}